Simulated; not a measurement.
{"conductor": "Mo (bcc)", "grain_boundary": "asymmetric 52.2° boundary (3 -4 0)/(2 -11 10) (Σ75)", "guest": "O", "series": ["One O atom in each repeat of the asymmetric 52.2° boundary (3 -4 0)/(2 -11 10) (Σ75) of Mo (bcc)"], "method_of_the_energies": "Plane-wave PAW DFT in our DFT code, at 0 K, without vibrations or spin–orbit coupling. The periodic cell has 296 atoms, and two boundaries about 16 Å apart, which an inversion makes alike. r²SCAN relaxed its atoms (to 0.015 eV/Å, on a coarser mesh, and without the program's test for saddles) and its third vector. The energies are single points on a mesh of 14 k-points in the whole zone, in a single layer along the normal, with a Gaussian smearing of 0.15 eV extrapolated to none, and with the search for lower electronic states on. Those in PBEsol and RPBE are on r²SCAN's structures, scaled evenly to each method's own bulk volume. The plane waves fade out smoothly around 540 eV in r²SCAN, 510 eV in PBEsol and 510 eV in RPBE. The segregation energy is the cost of moving the guest to the boundary from the perfect crystal, so a negative one favours the boundary. In the perfect crystal the guest has the lowest of 3 forms that r²SCAN relaxed, in holes that a learned potential proposed or in an atom's place. That cell is fixed, and has 144 sites and 64 k-points. Any of the host's atoms that are gained or lost count at the bulk's energy. The clean boundary has the same cutoffs and k-points.", "method_of_the_resistance": "Landauer transmission at zero bias between two semi-infinite perfect crystals, from plane-wave PAW DFT in our DFT code, in r²SCAN, PBEsol and LAK (the meta-GGA of Lebeda, Aschebrock and Kümmel), all on one structure. The junction's potential comes from a slab of 437 atoms, with about 15 Å or more of each crystal, k-points that span 38 Å or more, a Gaussian smearing of 0.1 eV and no search for lower electronic states. Each crystal's potential comes from a bulk run of its own. The plane waves fade out smoothly around 540 eV in r²SCAN, 510 eV in PBEsol and 570 eV in LAK. The conductance per area, G, is averaged over the electrons' energies at 300 K, with the atoms at rest, and is summed over 32 inequivalent k-points in r²SCAN, on a fixed mesh of 10×6. With G₁ and G₂ the perfect crystals' ballistic conductances, the specific resistance is 1/G − (1/G₁ + 1/G₂)/2, a formula that takes the arriving electrons' directions to be randomised. 1 fΩ m² is 10⁻¹⁵ Ω m². The junction is one boundary of the periodic cell, cut midway to the next on each side, and not relaxed again. The program's second, refined self-consistent run was left out.", "structure_found_by": "The clean boundary is the lowest that r²SCAN relaxed after a search on learned potentials. The learned potential PET-MAD relaxed one O atom in each of 250 of the boundary's holes, which gave 142 unlike sites that lie within 4 Å of its plane and beside a disturbed atom. This series takes that potential's three lowest, and others spread evenly over its ranks. This one was number 135 from the lowest, and r²SCAN relaxed it, with no annealing. The guests repeat with the cell.", "tests": "For three lone O and C atoms at such boundaries in Ru and Cu, finer meshes at the boundary changed the segregation energy by at most 0.025 eV (2.5%). A finer sum over k-points, with 15 Å of each crystal in place of 11, changed the added resistance by at most 3% of itself. Thicker grains weren't tested with a guest. Without one, grains about 1.7 times as thick changed the resistance by 7% in MoSi2, by 4% in Cu and by under 2% in seven other conductors. On 15 ordered grain boundaries in 11 conductors, 25 Å of each crystal in the slab changed the resistance by at most 0.5%. As a second code, SIESTA with TBtrans repeated 21 of our smaller general boundaries and faults in PBEsol, on the same structures and by the same formula. Of those, 9 had guests, and all were drawn at random. Our DFT code's whole resistance differed from SIESTA's by a median 0.9%, and by at most 19%.", "lab_check": "We found no usable measurement of what a known amount of an impurity adds to a boundary's resistance. On elemental metals' clean boundaries this method missed its lab check, as in earlier studies, since real polycrystals resisted up to several times as much. These energies haven't been compared with measurements.", "geometry": {"chosen": "At random, from the boundaries with unlike planes on the two sides that fit a small periodic cell, are turned by over 15° and lie over 10° from a symmetric one, leaving out those near Σ3 to Σ11. It stands for a general boundary, but isn't a draw from a real film's.", "lower grain": {"plane": "(3 -4 0)", "along_x": "[0 0 -1]"}, "upper grain": {"plane": "(2 -11 10)", "along_x": "[-1 -2 -2]"}, "disorientation_deg": 52.2, "that_smallest_equivalent_rotation's_axis_from_the_boundary's_normal_deg": 90, "sigma": 75, "largest_strain_of_either_grain_in_the_plane_percent": 0.0, "r²SCAN_lattice_constants_A": [3.151, 3.151, 3.151]}, "guests_per_nm2": 0.67, "segregation_energy_eV": {"r²SCAN": -0.05, "PBEsol": -0.08, "RPBE": -0.1}, "resistance": {"r²SCAN": {"specific_resistance_fOhm_m2": 0.99, "conductance_per_fOhm_m2": 0.5439, "perfect_crystal's_ballistic_conductance_per_fOhm_m2": {"lower grain": 1.19, "upper grain": 1.17}, "percent_of_channels_reflected": {"lower grain": 54.2, "upper grain": 53.5}, "percent_that_must_reflect_for_want_of_a_channel_at_the_same_wavevector_of_this_cell": {"lower grain": 6.0, "upper grain": 4.0}, "change_in_the_resistance_on_every_other_k_point_percent": 0.6}, "PBEsol": {"specific_resistance_fOhm_m2": 0.948, "conductance_per_fOhm_m2": 0.5649, "perfect_crystal's_ballistic_conductance_per_fOhm_m2": {"lower grain": 1.22, "upper grain": 1.21}, "percent_of_channels_reflected": {"lower grain": 53.9, "upper grain": 53.2}, "percent_that_must_reflect_for_want_of_a_channel_at_the_same_wavevector_of_this_cell": {"lower grain": 5.0, "upper grain": 4.0}, "change_in_the_resistance_on_every_other_k_point_percent": 0.7}, "LAK": {"specific_resistance_fOhm_m2": 1.04, "conductance_per_fOhm_m2": 0.5201, "perfect_crystal's_ballistic_conductance_per_fOhm_m2": {"lower grain": 1.15, "upper grain": 1.13}, "percent_of_channels_reflected": {"lower grain": 54.6, "upper grain": 53.9}, "percent_that_must_reflect_for_want_of_a_channel_at_the_same_wavevector_of_this_cell": {"lower grain": 6.0, "upper grain": 4.0}, "change_in_the_resistance_on_every_other_k_point_percent": 0.5}}, "its_range_across_methods_as_percent_of_their_mean": 9.6, "resistivity_that_one_such_boundary_across_a_line_every_10_nm_would_add_uOhm_cm": {"r²SCAN": 9.9, "PBEsol": 9.48, "LAK": 10.4}, "the_clean_boundary": {"r²SCAN_energy_J_m2": 2.03, "specific_resistance_fOhm_m2": {"r²SCAN": 0.945, "PBEsol": 0.906, "LAK": 0.999}}, "added_resistance": {"fOhm_m2": {"r²SCAN": 0.045, "PBEsol": 0.042, "LAK": 0.044}, "as_percent_of_the_clean": {"r²SCAN": 4.8, "PBEsol": 4.6, "LAK": 4.4}, "agreement": "Every method has the resistance rise.", "fOhm_m2_on_every_other_k_point": {"r²SCAN": 0.054, "PBEsol": 0.049, "LAK": 0.052}}, "the_boundary": {"about": "In r²SCAN, against the perfect crystal with as many atoms. An atom is disturbed if its dozen or so nearest neighbours lie, as a root mean square, over 0.27 Å from their places on either side. Those counts, the distances and the holes are of the host's atoms alone. A guest's neighbours reach to 1.25 times its shortest bond to another element, allowing for the atoms' sizes.", "guests": [{"height_over_the_boundary's_plane_A": -3.4, "neighbours_A": [["Mo", 1.92], ["Mo", 1.94], ["Mo", 1.98], ["Mo", 2.05]], "Voronoi_volume_A3": 10.1, "Bader_charge_e": -1.25}], "the_guest_in_the_bulk": {"sort": "an added atom", "neighbours_A": [["Mo", 1.94], ["Mo", 1.94], ["Mo", 2.12], ["Mo", 2.2], ["Mo", 2.28], ["Mo", 2.42]], "Voronoi_volume_A3": 9.8, "Bader_charge_e": -1.28}, "farthest_that_a_host_atom_moved_A": 0.3, "with_the_guests": {"repeat's_area_A2": 148.9, "excess_volume_A3_per_A2": 0.26, "disturbed_atoms_per_nm2": 32.9, "thickness_of_their_layer_A": 6.4, "change_in_pairs_within_3.8_A_per_nm2": {"Mo–Mo": -7.4}, "shortest_distances_A": {"Mo–Mo": {"here": 2.39, "in_the_bulk": 2.73}}, "roomiest_hole's_distance_to_its_atoms_A": {"here": 2.23, "in_the_bulk": 1.76}}, "clean": {"repeat's_area_A2": 148.9, "excess_volume_A3_per_A2": 0.23, "disturbed_atoms_per_nm2": 31.6, "thickness_of_their_layer_A": 5.2, "change_in_pairs_within_3.8_A_per_nm2": {"Mo–Mo": -7.4}, "shortest_distances_A": {"Mo–Mo": {"here": 2.39, "in_the_bulk": 2.73}}, "roomiest_hole's_distance_to_its_atoms_A": {"here": 2.23, "in_the_bulk": 1.76}}}, "structure": {"repeat_in_the_plane_A": [[9.4523, 0.0, 0.0], [-3.1508, 15.7539, 0.0]], "lower_crystal": {"fills_the_heights_below_A": -0.158, "vectors_A": [[-3.1508, 0.0, 0.0], [0.0, -15.7539, 0.0], [1.5754, -2.2055, 0.3151]], "atoms_A": [["Mo", 4.726, 7.877, 0.0]]}, "atoms_between_A": [["Mo", 4.726, 7.881, -0.002], ["Mo", -1.575, 7.877, 0.0], ["Mo", 1.575, 7.873, 0.002], ["Mo", 6.337, 5.668, 0.292], ["Mo", 0.016, 5.663, 0.292], ["Mo", 3.177, 5.672, 0.315], ["Mo", 7.908, 3.461, 0.597], ["Mo", 1.607, 3.463, 0.603], ["Mo", 4.758, 3.463, 0.606], ["Mo", 6.31, 1.256, 0.923], ["Mo", 0.006, 1.257, 0.925], ["Mo", 3.168, 1.255, 0.93], ["Mo", -1.591, 14.819, 1.271], ["Mo", 4.7, 14.815, 1.273], ["Mo", 1.556, 14.816, 1.283], ["Mo", 6.252, 12.628, 1.6], ["Mo", -0.029, 12.626, 1.605], ["Mo", 3.104, 12.624, 1.609], ["Mo", 1.572, 10.387, 1.878], ["Mo", -1.614, 10.372, 1.881], ["Mo", 4.661, 10.395, 1.882], ["Mo", 0.009, 8.155, 2.204], ["Mo", 6.29, 8.163, 2.21], ["Mo", 3.153, 8.168, 2.219], ["Mo", 7.918, 5.966, 2.512], ["Mo", 4.76, 5.98, 2.529], ["Mo", 1.616, 5.966, 2.534], ["Mo", 3.21, 3.8, 2.794], ["Mo", 0.055, 3.799, 2.798], ["Mo", 6.359, 3.801, 2.799], ["Mo", 1.614, 1.579, 3.089], ["Mo", 7.892, 1.574, 3.109], ["Mo", 4.767, 1.577, 3.113], ["Mo", 6.234, 15.161, 3.499], ["Mo", -0.024, 15.152, 3.532], ["Mo", 3.089, 15.127, 3.536], ["Mo", 4.641, 12.995, 3.819], ["Mo", 1.49, 13.0, 3.851], ["Mo", -1.647, 13.137, 3.852], ["Mo", 0.189, 10.625, 4.038], ["Mo", 5.962, 10.663, 4.071], ["Mo", 3.072, 10.732, 4.119], ["O", -1.636, 11.199, 4.233], ["Mo", -1.611, 8.38, 4.364], ["Mo", 1.633, 8.42, 4.427], ["Mo", 4.678, 8.451, 4.448], ["Mo", 6.394, 6.247, 4.787], ["Mo", 3.237, 6.251, 4.798], ["Mo", 0.082, 6.229, 4.817], ["Mo", 4.86, 4.128, 5.017], ["Mo", 8.012, 4.111, 5.03], ["Mo", 1.714, 4.104, 5.036], ["Mo", 0.124, 1.905, 5.164], ["Mo", 3.276, 1.915, 5.185], ["Mo", 6.403, 1.911, 5.213], ["Mo", -1.768, 15.457, 5.796], ["Mo", 4.489, 15.392, 5.892], ["Mo", 1.38, 15.419, 6.059], ["Mo", 2.885, 13.258, 6.136], ["Mo", 6.049, 13.363, 6.141], ["Mo", -0.236, 13.351, 6.232], ["Mo", 1.399, 11.03, 6.246], ["Mo", 4.504, 11.105, 6.249], ["Mo", -1.816, 11.084, 6.267], ["Mo", -0.098, 8.773, 6.331], ["Mo", 6.264, 8.751, 6.486], ["Mo", 3.186, 8.735, 6.681], ["Mo", 4.952, 6.558, 7.138], ["Mo", 8.118, 6.594, 7.206], ["Mo", 8.229, 1.911, 7.229], ["Mo", 3.473, 4.31, 7.242], ["Mo", 1.801, 6.396, 7.243], ["Mo", 0.29, 4.186, 7.27], ["Mo", 1.992, 1.916, 7.282], ["Mo", 6.656, 4.418, 7.298], ["Mo", 5.132, 2.203, 7.353], ["Mo", 1.089, 8.848, 8.403], ["Mo", -1.575, 9.518, 8.43], ["Mo", 5.248, 10.205, 8.475], ["Mo", 2.662, 11.086, 8.476], ["Mo", 4.219, 13.266, 8.523], ["Mo", 6.815, 12.436, 8.531], ["Mo", -0.023, 11.739, 8.534], ["Mo", -1.134, 14.734, 8.63], ["Mo", 1.518, 13.954, 8.631], ["Mo", 5.702, 15.441, 8.75], ["Mo", 6.19, 0.349, 8.964], ["Mo", 3.5, 1.07, 9.234], ["Mo", 0.732, 1.96, 9.419], ["Mo", 7.58, 2.753, 9.461], ["Mo", 2.306, 4.147, 9.559], ["Mo", 4.961, 3.433, 9.583], ["Mo", -0.304, 4.959, 9.665], ["Mo", 3.95, 6.336, 9.717], ["Mo", 6.527, 5.657, 9.718], ["Mo", 1.398, 7.007, 10.11], ["Mo", -1.189, 7.765, 10.211], ["Mo", 5.644, 8.458, 10.239], ["Mo", 3.083, 9.253, 10.42], ["Mo", 0.452, 10.051, 10.604], ["Mo", 7.278, 10.759, 10.657], ["Mo", 4.664, 11.496, 10.693], ["Mo", 2.035, 12.257, 10.779], ["Mo", -0.62, 12.981, 10.829], ["Mo", 6.211, 13.715, 10.891], ["Mo", 3.579, 14.439, 10.99], ["Mo", 0.92, 15.134, 11.122], ["Mo", 1.414, 0.12, 11.253], ["Mo", 8.212, 0.854, 11.362], ["Mo", 5.587, 1.584, 11.479], ["Mo", 2.94, 2.322, 11.611], ["Mo", 0.303, 3.083, 11.725], ["Mo", 7.129, 3.817, 11.809], ["Mo", 4.497, 4.555, 11.882], ["Mo", 1.897, 5.269, 12.004], ["Mo", -0.736, 6.004, 12.136], ["Mo", 6.106, 6.732, 12.211], ["Mo", 3.516, 7.479, 12.332], ["Mo", 0.902, 8.217, 12.489], ["Mo", -1.724, 8.956, 12.584], ["Mo", 5.136, 9.692, 12.68], ["Mo", 2.538, 10.442, 12.788], ["Mo", -0.104, 11.195, 12.894], ["Mo", 6.717, 11.932, 12.976], ["Mo", 4.098, 12.656, 13.062], ["Mo", 1.46, 13.387, 13.16], ["Mo", -1.182, 14.123, 13.258], ["Mo", 5.632, 14.847, 13.357], ["Mo", 2.993, 15.572, 13.466], ["Mo", 3.512, 0.554, 13.578], ["Mo", 0.865, 1.282, 13.685], ["Mo", 7.681, 2.016, 13.793], ["Mo", 5.055, 2.754, 13.9], ["Mo", 2.433, 3.49, 14.003], ["Mo", -0.197, 4.227, 14.111], ["Mo", 6.627, 4.961, 14.216], ["Mo", 4.02, 5.698, 14.316], ["Mo", 1.407, 6.433, 14.437], ["Mo", -1.218, 7.169, 14.546], ["Mo", 5.621, 7.91, 14.652], ["Mo", 3.018, 8.652, 14.764], ["Mo", 0.397, 9.394, 14.874], ["Mo", 7.221, 10.131, 14.981], ["Mo", 4.606, 10.87, 15.083], ["Mo", 1.985, 11.606, 15.186], ["Mo", -0.647, 12.342, 15.287], ["Mo", 6.174, 13.074, 15.387], ["Mo", 3.542, 13.805, 15.485], ["Mo", 0.907, 14.535, 15.591], ["Mo", -1.731, 15.264, 15.696]], "upper_crystal": {"fills_the_heights_above_A": 15.748, "vectors_A": [[-9.4523, 0.0, 0.0], [3.1508, -15.7539, 0.0], [-2.6256, 0.7352, 0.105]], "atoms_A": [["Mo", 1.42, -0.49, 15.696]]}}, "run_times": ["relaxations of the guest in the boundary's holes, on the learned potential PET-MAD (296 atoms): 1,130 s on 32 vCPUs (AMD EPYC).", "r²SCAN relaxation of the boundary with its guest, in our DFT code (296 atoms): 36 s on one H200.", "r²SCAN single points of the grains' perfect crystals, in our DFT code, 2 runs (1 atoms): 7 to 11 s each on one H200.", "r²SCAN relaxation of the clean boundary, in our DFT code (294 atoms): 13 s on one H200.", "relaxations of the guest in the perfect crystal's holes, on the learned potential PET-MAD (145 atoms): 72 s on 32 vCPUs (AMD EPYC).", "r²SCAN relaxation of the guest in the perfect crystal, in our DFT code, 3 runs (144 to 145 atoms): 22 to 33 s each on one H200.", "r²SCAN single point of the perfect supercell, in our DFT code, 2 runs (144 atoms): 8 to 79 s each on one H200.", "r²SCAN single point of the guest in the perfect crystal, in our DFT code (145 atoms): 90 s on one H200.", "PBEsol relaxation of the bulk, in our DFT code (1 atoms): 7 s on 16 vCPUs (AMD EPYC).", "PBEsol single point of the guest in the perfect crystal, in our DFT code (145 atoms): 57 s on one H200.", "PBEsol single point of the perfect supercell, in our DFT code (144 atoms): 38 s on one H200.", "RPBE relaxation of the bulk, in our DFT code (1 atoms): 9 s on 16 vCPUs (AMD EPYC).", "RPBE single point of the guest in the perfect crystal, in our DFT code (145 atoms): 58 s on one H200.", "RPBE single point of the perfect supercell, in our DFT code (144 atoms): 38 s on one H200.", "r²SCAN single point of the bicrystal with its guests, in our DFT code (296 atoms): 164 s on one H200.", "PBEsol single point of the bicrystal with its guests, in our DFT code (296 atoms): 101 s on one H200.", "PBEsol single points of the grains' perfect crystals, in our DFT code (1 atoms): 12 s on one H200.", "RPBE single point of the bicrystal with its guests, in our DFT code (296 atoms): 106 s on one H200.", "RPBE single points of the grains' perfect crystals, in our DFT code (1 atoms): 12 s on one H200.", "r²SCAN single point of the bicrystal, in our DFT code (294 atoms): 154 s on one H200.", "PBEsol single point of the bicrystal, in our DFT code (294 atoms): 83 s on one H200.", "RPBE single point of the bicrystal, in our DFT code (294 atoms): 97 s on one H100.", "r²SCAN transmission in our DFT code, 2 runs (436 to 437 atoms): 521 to 536 s each on one H200.", "PBEsol transmission in our DFT code, 2 runs (436 to 437 atoms): 451 to 475 s each on one H200.", "LAK transmission in our DFT code, 2 runs (436 to 437 atoms): 583 to 591 s each on one H200.", "r²SCAN relaxation of the boundary with its guests taken out again, in our DFT code (294 atoms): 25 s on one H200."]}